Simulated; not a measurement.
{"formula": "BiTaO4", "space_group": "I4_1/a", "property": "Seebeck coefficient against doping and temperature", "of": {"carriers": "holes"}, "method": {"name": "Boltzmann equation at a constant relaxation time, on HSE06's bands with spin–orbit coupling, as our own script fitted them to its levels and r²SCAN's", "program": "The DFT code and BoltzTraP2 26.3.1", "known_error": "In our only tests with gaps over 1 eV in r²SCAN, on three oxides and TiCoSb, whose gaps reach 2.2 eV, it fell short of all 14 measured coefficients, typically by a third."}, "notes": ["BoltzTraP2 interpolated the bands from 265 k-points that symmetry leaves distinct, and misses further points near the edges by about 1 meV.", "Each mass is that of one parabolic band with as many holes and the same conductivity or Seebeck coefficient.", "The values without an axis are for grains of all orientations side by side.", "While one sign of carrier conducts, the coefficient depends on how the relaxation time changes with energy, and not on its length. The second set of values has scattering in proportion to the density of states, which in doped crystals missed measurements by more, nearly always falling short, and sometimes had the wrong sign.", "Doping only moves the Fermi level in the static crystal's bands, which is crude at 10²¹ per cm³. Phonon drag and polarons are left out, and whether the crystal can be so doped or so heated isn't calculated.", "The remaining notes are on the crystal's structure and ground state.", "With spin–orbit coupling a gap in r²SCAN is usually too narrow, so it needn't be nearer the real one than the gap without."], "caution": "Some of these results are doubtful; see the notes after them.", "structure": {"origin_choice": 2, "cell": {"a": 5.324, "c": 11.322}, "sites": [["Bi", "4a", 0, 0.25, 0.125], ["Ta", "4b", 0, 0.25, 0.625], ["O", "16f", 0.1718, 0.0073, 0.7137]], "relaxed_in": "r²SCAN", "starting_structure": "a calculated one from the Alexandria database"}, "values": {"net_doping_per_cm3": [1e+18, 1e+19, 1e+20, 1e+21], "seebeck_coefficient_microvolt_per_K": {"300 K": [667, 468, 273, 95], "600 K": [742, 544, 346, 156], "900 K": [783, 585, 387, 192]}, "seebeck_coefficient_with_scattering_by_density_of_states_microvolt_per_K": {"300 K": [625, 427, 237, 92], "600 K": [721, 523, 327, 144], "900 K": [767, 569, 372, 180]}, "seebeck_coefficient_by_axis_microvolt_per_K": {"a": {"300 K": [668, 470, 274, 97], "600 K": [744, 546, 348, 158], "900 K": [785, 587, 389, 194]}, "c": {"300 K": [652, 454, 259, 79], "600 K": [720, 522, 324, 133], "900 K": [759, 561, 363, 168]}}, "conductivity_over_relaxation_time_1e18_per_ohm_m_s": {"300 K": [0.019, 0.19, 1.9, 17], "600 K": [0.017, 0.17, 1.7, 16], "900 K": [0.016, 0.16, 1.6, 16]}, "conductivity_over_relaxation_time_by_axis_1e18_per_ohm_m_s": {"a": {"300 K": [0.026, 0.26, 2.6, 23], "600 K": [0.024, 0.24, 2.4, 23], "900 K": [0.023, 0.23, 2.3, 22]}, "c": {"300 K": [0.0053, 0.053, 0.51, 4.0], "600 K": [0.0041, 0.041, 0.4, 3.5], "900 K": [0.0035, 0.035, 0.34, 3.1]}}, "fermi_level_below_the_valence_band_top_eV": {"300 K": [-0.14, -0.08, -0.02, 0.08], "600 K": [-0.33, -0.21, -0.09, 0.06], "900 K": [-0.54, -0.36, -0.18, 0.03]}, "conductivity_mass_in_electron_masses": {"300 K": [1.5, 1.5, 1.5, 1.7], "600 K": [1.6, 1.6, 1.6, 1.7], "900 K": [1.7, 1.7, 1.7, 1.8]}, "seebeck_mass_in_electron_masses": {"300 K": [3.8, 3.8, 3.8, 3.4], "600 K": [3.4, 3.4, 3.4, 3.2], "900 K": [3.1, 3.1, 3.1, 3.0]}, "highest_power_factor_over_relaxation_time_1e10_W_per_m_K2_s": {"300 K": 19, "600 K": 40, "900 K": 59}, "doping_at_that_power_factor_per_cm3": {"300 K": 4e+20, "600 K": 1e+21, "900 K": 1e+21}, "seebeck_coefficient_at_that_power_factor_microvolt_per_K": {"300 K": 164, "600 K": 160, "900 K": 192}, "gap_of_these_bands_eV": 3.93}, "ground_state": {"method": "r²SCAN", "program": "dft", "energy_above_hull_meV_per_atom": 66, "magnetic_order": "none"}, "notes_on_the_results": {"notes": ["The bands are r²SCAN's, corrected by a fit to HSE06's own levels at 38 k-points. Near the edges the fit misses a point that is left out of it by about 2 meV, on average.", "The bands have a gap of 3.93 eV, against a gap of 3.24 eV in r²SCAN with spin–orbit coupling.", "Within 0.3 eV of their top, the valence bands have maxima at a point near k = (0.43, 0.38, 0) (4 valleys). Here k is in the reciprocal axes of the conventional cell. Valleys with a barrier of under 15 meV between them count as one.", "The highest power factor is sought among the dopings of 10¹⁷ to 10²¹ per cm³ that give the coefficient the carriers' own sign, and leave the Fermi level within 0.5 eV of the gap. At 900 K it is still rising at one of those limits.", "The remaining notes are on the crystal's structure and ground state.", "The crystal lies 66 meV per atom above another structure of this formula, a measured one (COD 1532721) in space group Pnna.", "Without spin–orbit coupling, a wide gap in r²SCAN of an oxide of Bi is typically within about 10% of the measured edge of absorption."]}, "run_times": {"this_property": ["r²SCAN+SOC single point with band energies, 7 runs (12 atoms, 75 k-points): from 9 s (bands at 8 k-points) to 37 s (bands at 99 k-points) on 16 vCPUs (Intel Xeon), summing to 2.3 min.", "Gaussian-process model of a hybrid's correction to the bands, 3 runs: 1 to 2 s each on 4 vCPUs (AMD EPYC), summing to 5 s.", "HSE06+SOC single point with band energies, 2 runs (12 atoms, 32 k-points, light settings): 2.3 min (bands at 18 k-points) and 2.4 min (bands at 12 k-points) on 16 vCPUs (Intel Xeon).", "BoltzTraP2, band interpolation and Boltzmann transport (12 atoms, 4 bands, 265 irreducible k-points): 7 s on 4 vCPUs (AMD EPYC).", "BoltzTraP2, band interpolation and search for valleys (12 atoms, 4 bands, 265 irreducible k-points): 4 s on 4 vCPUs (AMD EPYC).", "Together these used 1.9 vCPU-hours."]}}